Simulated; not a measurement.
{"formula": "Ba2Ir3ZnSn4", "space_group": "P-4m2", "property": "plasma frequency and Fermi velocity", "method": {"name": "r²SCAN", "program": "The DFT code and BoltzTraP2 26.3.1", "known_error": "In our tests on 28 metals, its plasma frequencies missed the measured ones by 13% in the median and were mostly too high, most of all in the magnets Fe and FeSn, at 1.7 and 2.6 times the measured."}, "notes": ["BoltzTraP2 interpolated the bands from 576 irreducible k-points. The sums over the Fermi surface are at 300 K, without spin–orbit coupling. The plasma frequency is Drude's, unscreened. All electrons are taken to have one mean free path λ, which isn't calculated. Correlations that make electrons heavier are left out."], "structure": {"cell": {"a": 4.699, "c": 10.793}, "sites": [["Ba", "2g", 0, 0.5, 0.2453], ["Ir", "1a", 0, 0, 0], ["Ir", "2g", 0, 0.5, 0.6233], ["Zn", "1b", 0.5, 0.5, 0], ["Sn", "1c", 0.5, 0.5, 0.5], ["Sn", "1d", 0, 0, 0.5], ["Sn", "2g", 0, 0.5, 0.8718]], "relaxed_in": "r²SCAN", "starting_structure": "a calculated one from the Alexandria database"}, "values": {"plasma_frequency_eV": 3.84, "rms_fermi_velocity_1e5_m_per_s": 4.39, "resistivity_times_mean_free_path_1e-16_ohm_m2": 15.9, "lowest_plasma_frequency_eV": 2.39, "highest_plasma_frequency_eV": 4.39, "resistivity_times_mean_free_path_along_best_axis_1e-16_ohm_m2": 12.4, "resistivity_times_mean_free_path_along_worst_axis_1e-16_ohm_m2": 37.0}, "ground_state": {"method": "r²SCAN", "program": "dft", "energy_above_hull_meV_per_atom": 93, "magnetic_order": "none"}, "notes_on_the_results": {"notes": ["The plasma frequency is 4.39 eV in the ab plane and 2.39 along c, with a root mean square of 3.84. On their own k-mesh, these sums have 0.70 states per eV and atom at the Fermi level.", "The resistivity times λ is 12.4 × 10⁻¹⁶ Ω m² in the ab plane and 37.0 along c, with a harmonic mean of 15.9."]}, "run_times": {"this_property": ["r²SCAN single point with band energies (10 atoms, 196 k-points, bands at 40 k-points): 30 s on 4 vCPUs (AMD EPYC).", "r²SCAN single point with band energies, 6 runs (10 atoms, 196 k-points): from 15 s (bands at 228 k-points) to 77 s (bands at 320 k-points) on 16 vCPUs, summing to 3.6 min.", "BoltzTraP2, band interpolation and Boltzmann transport, 4 runs (10 atoms, 8 bands): from 4 s (98 irreducible k-points) to 6 s (576 irreducible k-points) on 4 vCPUs (AMD EPYC), summing to 19 s.", "Together these used 61 vCPU-minutes."]}}